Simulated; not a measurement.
{"formula": "CaRh2Sb2", "space_group": "P4/nmm", "property": "electric field gradients and quadrupole couplings", "method": {"name": "r²SCAN", "program": "dft", "known_error": "In our tests on 74 crystals, none a known magnet or with a U, 83 quadrupole couplings lay typically 10% from the measured ones, but small ones can be far off, and in four salts with nearly degenerate d orbitals Fe's Mössbauer splittings were mostly 1.6 to 3 times too large."}, "notes": ["The gradients are for atoms at rest. Vzz is the tensor's principal value of largest size. A coupling is the size of eQVzz/h, for the isotope's tabulated quadrupole moment Q (Stone, IAEA, INDC(NDS)-0833, 2021). A site's number counts its element's sites in the structure's order.", "Spin–orbit coupling is left out, which can move the gradients at and beside Sb. In our tests it moved some heavy elements' by next to nothing, and Bi's in Bi₂Se₃ by over half.", "The gradients are those of the magnetic state, whose order, uneven filling of the orbitals or slight distortion can give a site a gradient or an asymmetry that the structure's symmetry forbids. Where it makes a site's atoms differ, the largest is given. An NQR line leaves out the hyperfine field of that order, which would split it."], "caution": "Some of these results are doubtful; see the notes after them.", "structure": {"origin_choice": 2, "cell": {"a": 4.48, "c": 10.608}, "sites": [["Ca", "2c", 0.25, 0.25, 0.2459], ["Rh", "2a", 0.75, 0.25, 0], ["Rh", "2c", 0.25, 0.25, 0.6266], ["Sb", "2b", 0.75, 0.25, 0.5], ["Sb", "2c", 0.25, 0.25, 0.8697]], "relaxed_in": "r²SCAN", "starting_structure": "a calculated one, made by putting other elements into a structure from the Materials Project or the Crystallography Open Database and relaxing it with the learned potential PET-OMat"}, "values": {"sites": {"Ca": {"Vzz_1e21_V_per_m2": 0.56, "asymmetry": 0.0, "isotope": "43Ca", "quadrupole_coupling_size_MHz": 0.551, "highest_NQR_line_MHz": 0.118}, "Rh1": {"Vzz_1e21_V_per_m2": -1.64, "asymmetry": 0.0}, "Rh2": {"Vzz_1e21_V_per_m2": -4.33, "asymmetry": 0.0}, "Sb1": {"Vzz_1e21_V_per_m2": -17.3, "asymmetry": 0.0, "Vzz_axis": "along c", "isotope": "121Sb", "quadrupole_coupling_size_MHz": 228, "highest_NQR_line_MHz": 68.3}, "Sb2": {"Vzz_1e21_V_per_m2": -5.64, "asymmetry": 0.0, "Vzz_axis": "along c (towards a neighbouring Rh)", "isotope": "121Sb", "quadrupole_coupling_size_MHz": 74.0, "highest_NQR_line_MHz": 22.2}}}, "ground_state": {"method": "r²SCAN", "program": "dft", "energy_above_hull_meV_per_atom": 44, "magnetic_order": "antiferromagnetic", "kind_of_order_is_decided_in_this_method": false}, "notes_on_the_results": {"notes": ["By Löwdin's projections, Sb1's p orbital along the axis of Vzz holds 1.30 electrons, and the two across it 1.05 each on average; Sb2's p orbital along the axis of Vzz holds 1.17 electrons, and the two across it 1.17 each on average. These counts move charge from anions to cations, so they compare only between sites with like neighbours, and to about 0.03 electron. In our tests such counts followed large changes of a gradient, but not always those of about 10%.", "At Ca, Rh1 and Rh2, a coarser mesh of k-points may change the gradient by up to a quarter, or by 0.04 × 10²¹ V/m² where it is small.", "The remaining notes are on the crystal's structure and ground state.", "The magnetic order is undecided, since the lowest states are too close to rank with confidence. DFT often gives a metal weak moments that the real one lacks, so this one's may not be real."]}, "run_times": {"this_property": ["r²SCAN single point with electric field gradients, 2 runs (20 atoms, spin-polarised): 47 s (256 k-points) and 72 s (484 k-points) on 16 vCPUs (AMD EPYC).", "r²SCAN single point (20 atoms, 256 k-points, spin-polarised): 63 s on 16 vCPUs (Intel Xeon).", "Together these used 49 vCPU-minutes."]}}